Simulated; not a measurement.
{"formula": "CrTa2O5N", "space_group": "Pmn2_1", "property": "magnetic ordering temperature, exchange couplings and magnons", "method": {"name": "r²SCAN+U (U = 1 eV on Cr) fit to collinear orders' energies, with a classical Monte Carlo", "program": "The DFT code and UppASD 6.0.2", "known_error": "On oxides and fluorides with a U it was mostly too low, and came within a quarter of the measured ordering temperature for 7 of 9 in our first test but only 1 of 11 in a second, where it gave 0.1 to 2 times the measured one, and it was far too high for a ferromagnetic iodide."}, "notes": ["These values belong to the calculated collinear order, which may well not be the real one, and another order would have others.", "The couplings are from the energies of collinear orders, with the relaxed crystal held. 17 runs were made, in cells of up to 36 atoms. The k-meshes have 24 to 48 points.", "The model leaves out anisotropy, which can hold a collinear order against a small gain.", "The Curie–Weiss temperature is much rougher than an ordering temperature, and can have the wrong sign where couplings compete.", "A coupling's neighbours are the number of such pairs that an atom of its first site has, on average.", "With the same couplings, quantum spins S would have mean-field and Curie–Weiss temperatures (S + 1)/S times as large as these classical ones.", "With a U the couplings and magnons may still be too strong. Classical spins order too low, which can hide that in the temperature.", "The values leave out spin–orbit coupling.", "The remaining notes are on the crystal's structure and ground state.", "In our tests on oxides, the gap in r²SCAN with a U missed measured ones by 0.5 eV on average, and was about as often too wide as too narrow.", "r²SCAN+U can choose the wrong magnetic order, or give one to a crystal that really has none."], "caution": "Some of these results are doubtful; see the notes after them.", "values": {"neel_temperature_K": null, "mean_field_temperature_K": null, "curie_weiss_temperature_K": -16, "model_keeps_the_order": false, "magnon_bandwidth_meV": null, "mean_spins_with_what_they_induce_μB": {"Cr": 3.0}, "chief_couplings": [{"pair": "Cr–Cr", "distance_Å": 4.69, "neighbours": 2, "spins": "parallel", "J_meV": 0.35}, {"pair": "Cr–Cr", "distance_Å": 4.69, "neighbours": 2, "spins": "opposed", "J_meV": 0.21}, {"pair": "Cr–Cr", "distance_Å": 5.66, "neighbours": 4, "spins": "half opposed", "J_meV": -0.3}, {"pair": "Cr–Cr", "distance_Å": 5.66, "neighbours": 4, "spins": "half opposed", "J_meV": -0.29}, {"pair": "Cr–Cr", "distance_Å": 6.64, "neighbours": 2, "spins": "opposed", "J_meV": -1.5}]}, "structure": {"cell": {"a": 9.17, "b": 4.692, "c": 4.696}, "sites": [["Cr", "2a", 0, 0.2483, 0], ["Ta", "4b", 0.1621, 0.7438, 0.4799], ["O", "2a", 0, 0.943, 0.694], ["O", "4b", 0.1678, 0.0529, 0.1956], ["O", "4b", 0.1686, 0.4458, 0.8037], ["N", "2a", 0, 0.5497, 0.3017]], "relaxed_in": "r²SCAN+U (U = 1 eV on Cr)", "starting_structure": "a calculated one from the Alexandria database"}, "ground_state": {"method": "r²SCAN+U", "program": "dft", "energy_above_hull_meV_per_atom": 41, "magnetic_order": "antiferromagnetic"}, "notes_on_the_results": {"notes": ["They are fitted to E = −Σ J e·e over pairs of unit vectors, so a positive J favours parallel spins. There are 6 couplings, out to 9.2 Å, which take in those of longer bonds. Of the couplings, 1 is too small to tell from none, and taken as none. The fit has no separate term for 5 bonds within that reach, the shortest at 6.64 Å, so their couplings are either missing or taken in by others. The fit misses the energies by 0.00 meV per spin, where those energies span 3.8 meV per spin.", "All of one atom's couplings add up to: Cr +3.27 meV. In such a sum each counts as positive where it favours this order. In the model, parallel spins lie 3.8 meV per spin above this order, with the structure held.", "Cooled in UppASD, the model ends in a spiral or canted state, 0.14 meV per spin below this order. That gain is 7.8% of the cooled state's energy. In that state the Cr–Cr pairs at 5.66 Å that are parallel in this order have a mean cosine of −0.22, and the Cr–Cr pairs at 5.66 Å that are opposed in this order have a mean cosine of −0.22.", "In a classical Monte Carlo (UppASD) the cooled state orders at 5.2 K, against 14 K in mean field. Since that state isn't the collinear order that was calculated, neither of its temperatures is given as a value."]}, "run_times": {"this_property": ["r²SCAN+U single point, 8 runs (36 atoms, spin-polarised): from 12 s to 26 s (both of those: 32 k-points) on 16 vCPUs (AMD EPYC), summing to 2.4 min.", "r²SCAN+U single point, 9 runs (spin-polarised): from 21 s (18 atoms, 48 k-points) to 45 s (36 atoms, 24 k-points) on 4 vCPUs (AMD EPYC), summing to 5.2 min.", "UppASD, classical Heisenberg Monte Carlo temperature scan with the model's ground state (4 spins and 28 couplings per cell, supercells of some thousands of spins): 34 s on 16 vCPUs (AMD EPYC).", "Together these used 69 vCPU-minutes."]}}